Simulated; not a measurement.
{"material": "amorphous Zr₅₅Ta₂₁Al₁₇Lu₇ oxide", "nominal_atomic_percent": {"Al": 5.7, "Lu": 2.35, "O": 66.5, "Ta": 7.04, "Zr": 18.43}, "how_its_cells_were_made": "The learned potential PET-MAD-S 1.6 cooled 6 melts of about 100 atoms (starting temperature 3500 to 4000 K) at 78 to 89 K/ps, with its pressure corrected to DFT's, to 45% of their starting temperature, and then to 300 K in a few ps. VASP, in r²SCAN+rVV10 without spin, then relaxed each glass's atoms and volume at 0 K. Springs kept the hot anions from pairing. So fast a quench leaves more disorder than a real glass has, and the composition may really crystallise or unmix.", "cell": "Number 4 of 6. One cell's values scatter about the glass's.", "atoms_in_the_cell": {"Al": 6, "Lu": 1, "O": 66, "Ta": 7, "Zr": 19}, "structure": {"method": "A learned potential's quench, last relaxed in r²SCAN+rVV10 by our DFT code.", "cubic_cell_side_angstrom": 10.698, "positions_angstrom": {"Al": [[10.33, 4.39, 4.09], [2.04, 3.86, 2.55], [5.88, 6.05, 0.77], [5.18, 8.74, 7.65], [3.61, 2.09, 1.22], [8.84, 10.39, 5.16]], "Lu": [[7.05, 1.94, 7.42]], "O": [[10.24, 7.25, 0.55], [5.92, 1.85, 9.32], [8.49, 8.79, 5.78], [4.56, 7.24, 0.96], [2.41, 5.84, 10.51], [8.53, 0.9, 8.87], [6.42, 2.47, 2.94], [6.08, 4.04, 7.69], [0.02, 10.07, 0.73], [5.62, 5.31, 2.34], [1.54, 4.85, 7.75], [3.47, 9.57, 7.65], [7.33, 6.97, 0.55], [0.79, 3.15, 3.58], [6.61, 10.66, 0.26], [5.34, 8.94, 2.96], [4.94, 6.81, 4.69], [3.79, 4.23, 5.94], [6.1, 4.4, 4.77], [9.66, 5.79, 7.3], [10.51, 8.14, 7.52], [1.8, 7.44, 8.36], [8.23, 8.88, 1.55], [2.63, 10.18, 5.19], [6.85, 8.58, 8.21], [4.97, 8.98, 9.65], [4.83, 3.14, 0.53], [7.76, 6.93, 3.42], [2.99, 1.12, 10.47], [5.27, 9.23, 5.85], [2.99, 1.91, 5.32], [0.65, 2.51, 6.2], [2.43, 5.56, 2.97], [10.06, 0.17, 3.9], [8.35, 0.78, 1.85], [7.01, 6.77, 6.2], [10.29, 4.85, 9.86], [7.52, 10.1, 3.96], [1.02, 2.38, 8.8], [10.0, 2.0, 0.17], [0.29, 10.68, 6.2], [8.94, 3.18, 7.65], [7.73, 6.14, 8.79], [1.86, 0.59, 2.76], [5.56, 1.83, 5.96], [3.45, 3.69, 8.9], [10.21, 8.27, 3.04], [3.52, 2.94, 2.83], [8.6, 1.02, 6.23], [8.19, 4.93, 1.73], [5.66, 0.01, 7.68], [8.95, 8.7, 9.43], [1.92, 3.14, 0.9], [2.58, 8.17, 3.06], [4.53, 7.03, 7.74], [0.63, 10.43, 8.8], [4.43, 0.51, 1.67], [2.23, 8.74, 10.51], [3.49, 1.32, 7.69], [1.5, 7.68, 5.64], [8.7, 3.87, 4.24], [0.51, 5.5, 5.17], [4.79, 0.55, 4.13], [5.31, 5.56, 9.93], [7.56, 3.61, 10.06], [10.36, 5.68, 2.82]], "Ta": [[8.9, 6.79, 1.87], [8.74, 4.62, 8.88], [5.22, 3.73, 9.5], [7.18, 4.19, 3.19], [9.59, 10.01, 2.21], [0.71, 6.34, 6.96], [4.35, 0.28, 6.15]], "Zr": [[0.34, 8.42, 9.82], [1.0, 7.03, 3.7], [3.49, 7.38, 9.77], [5.36, 5.64, 6.46], [0.96, 1.01, 10.41], [8.46, 7.65, 7.51], [2.49, 3.02, 7.06], [1.59, 9.29, 6.94], [1.13, 1.2, 4.59], [3.4, 10.07, 3.12], [10.17, 1.39, 7.56], [4.15, 6.79, 2.89], [7.15, 8.78, 10.25], [6.7, 8.18, 4.65], [4.69, 2.89, 4.49], [4.56, 0.3, 9.41], [6.34, 0.17, 2.48], [8.05, 1.65, 10.6], [1.52, 4.28, 9.88]]}}, "density": {"method": "The volume that VASP's r²SCAN+rVV10 gave after the learned potential's quench.", "known_error": "It was 4% from the measured density (root mean square) in 45 oxide glasses and dense films.", "g_per_cm3": 5.96}, "thermal_conductivity": {"method": "Calculated by the harmonic theory of Allen and Feldman, in r²SCAN+rVV10 without spin, by our plane-wave PAW DFT code. That relaxed the cell's atoms again at its volume, to 0.003 eV/Å, and found its force constants by perturbation theory, at 500 eV and Γ. They were interpolated to 4×4×4 wavevectors, with the long-ranged forces of the Born charges. A mode's diffusivity sums its couplings to the others by the heat flux, and we gave that sum's delta function a Gaussian's standard deviation of 1.2 meV, which is four spacings of the lower half of the modes. The modes have Bose–Einstein statistics, and the structure is frozen at every temperature. Anharmonicity, the long free paths of sound waves, any electrons' heat and a film's interfaces are left out.", "known_error": "It usually reads low, and it failed its check on films. For about 55 bulk oxide glasses at room temperature, it gave a median 0.8 of the measured value, and 0.65 to 1.1 for eight in ten. About a quarter of those were measured as diffusivities, which we multiplied by our own heat capacities. For 19 oxide and nitride films the median was 0.8 too, but that range was 0.5 to 1.6, and it predicted the changes between one laboratory's films no better than assuming none. In–Zn and In–Ga–Zn oxides read 0.45 to 0.75, and no oxide of Hf or Zr could be checked. Other temperatures are nearly unchecked, and the cold values can be much lower still, as Si₃N₄'s was at 100 K.", "at_300_k_w_per_m_k": 0.926, "along_x_y_and_z_at_300_k_w_per_m_k": [0.951, 0.905, 0.92], "by_temperature_w_per_m_k": {"100 K": 0.428, "150 K": 0.614, "200 K": 0.752, "250 K": 0.853, "300 K": 0.926, "400 K": 1.02, "500 K": 1.07, "600 K": 1.1}}, "dielectric_response": {"method": "Perturbation theory in r²SCAN+rVV10 by our DFT code, on a shifted 2×2×2 mesh, with the ions' part from the harmonic modes at Γ. One soft mode can dominate that part in a cell.", "known_error": "These weren't themselves checked against measurements. In 356 oxide cells both constants were a median 2% above those of a method in VASP, whose static constant erred by about 25% against measured oxides. That one was 1.6 to 1.8 times too high for five of nine films with much La or Zr, and only 0.4 to 0.6 of the four highest measured constants, those of Nb₂O₅, SrTa₂O₆, LaLuO₃ and a bismuth borate.", "electronic_dielectric_constant": 4.33, "static_dielectric_constant": 20.9, "mean_born_charges_e": {"Al": 3.13, "Lu": 3.77, "O": -2.42, "Ta": 5.62, "Zr": 5.15}}, "run_times": ["r²SCAN+rVV10 relaxation, perturbation theory with a field and Allen–Feldman sums in our DFT code (99 atoms): 493 s on 16 vCPUs (AMD EPYC)."]}